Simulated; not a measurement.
{"formula": "TlAg2IF2", "space_group": "P2_1/m", "property": "Bader charges", "method": {"name": "r²SCAN, with Bader's analysis of the density", "program": "our DFT code", "known_error": "In our tests on over 100 crystals, our DFT code's and VASP's mean charges of an element differed by 0.01 e in the median, and by about 0.3 e at most, in perchlorates, where our DFT code's match a calculation with all the electrons."}, "notes": ["A Bader charge is not an oxidation state: in a salt it's usually smaller, and in an alloy it also counts how the atoms share the space.", "Our own script averages the atoms' charges, and gives any maximum of the density on a bond between two like atoms of a non-metal or metalloid to those atoms.", "The values leave out spin–orbit coupling.", "The remaining notes are on the crystal's structure and ground state.", "r²SCAN puts Cu's and Ag's filled d levels too high, so such a compound's gap is typically 1 to 2 eV too narrow, and can close."], "structure": {"cell": {"a": 5.894, "b": 5.668, "c": 8.294, "beta": 105.22}, "sites": [["Tl", "2e", 0.1904, 0.25, 0.4265], ["Ag", "2e", 0.1983, 0.25, 0.8975], ["Ag", "2e", 0.5104, 0.25, 0.2268], ["I", "2e", 0.7153, 0.25, 0.917], ["F", "4f", 0.162, -0.0011, 0.6581]], "relaxed_in": "r²SCAN", "starting_structure": "a calculated one from the Alexandria database"}, "values": {"mean_charges_e": {"Tl": 0.87, "Ag": 0.51, "I": -0.37, "F": -0.77}, "mean_basin_volumes_Å3": {"Tl": 29.0, "Ag": 19.8, "I": 36.9, "F": 13.8}}, "ground_state": {"method": "r²SCAN", "program": "our DFT code", "energy_above_hull_meV_per_atom": 28, "magnetic_order": "none"}, "run_times": {"this_property": ["Our DFT code, r²SCAN single point with Bader charges (12 atoms, 160 k-points): 52 s on 4 vCPUs (Intel Xeon)."]}}